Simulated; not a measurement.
{"formula": "GaAl2As3", "space_group": "Cc", "property": "point defect", "of": {"defect": "As on Al's site", "site": ["Al", "4a", 0.4993, 0.0834, 0.4999]}, "method": {"name": "HSE06 supercell at one k-point, with the atoms held where r²SCAN left them after a search in PBEsol, and corrected for its size", "program": "VASP 6.6.1, with our DFT code for the band gap and the permittivities, and pydefect 0.10.1 for the correction", "known_error": "This sort of defect wasn't checked systematically, but donors' levels deeper than 0.1 eV were 0.3 eV from measured ones on average, and anion vacancies' 0.5 eV."}, "notes": ["Only the nearest neighbours are listed, so longer bonds may be left out.", "The remaining notes are on the crystal's structure and ground state.", "The gap in r²SCAN is typically 20 to 30% too narrow, by our tests."], "caution": "Some of these results are doubtful; see the notes after them.", "values": {"host_band_gap_eV": 2.08, "stable_charges": [2, 1, 0, -1], "transition_levels": [{"charges": "+2/+1", "above_valence_band_eV": 0.72, "below_conduction_band_eV": 1.36}, {"charges": "+1/0", "above_valence_band_eV": 1.11, "below_conduction_band_eV": 0.96}, {"charges": "0/-1", "above_valence_band_eV": 2.03, "below_conduction_band_eV": 0.04}]}, "structure": {"cell": {"a": 6.948, "b": 12.043, "c": 6.948, "beta": 109.41}, "sites": [["Ga", "4a", 0, 0.0831, 0], ["Al", "4a", 0.0001, 0.2499, 0.4999], ["Al", "4a", 0.4993, 0.0834, 0.4999], ["As", "4a", 0.3745, 0.4166, 0.1248], ["As", "4a", 0.3749, 0.2501, 0.6251], ["As", "4a", 0.3752, 0.0834, 0.125]], "relaxed_in": "r²SCAN", "starting_structure": "a calculated one from the Alexandria database"}, "ground_state": {"method": "r²SCAN", "program": "our DFT code", "energy_above_hull_meV_per_atom": 3, "magnetic_order": "none"}, "notes_on_the_results": {"notes": ["Charges from +2 to −4 were calculated, in a supercell of 48 atoms whose images lie 10.6 Å apart. There, at one mean-value k-point, away from Γ, VASP relaxed 30 defect structures with PBEsol, and then, with r²SCAN, the best at each charge that the defect held. A relaxation stops, often at its first step in the second functional, once it is predicted to gain under 4 meV more in the first or 8 meV in the second, and that gain is counted. One that runs out of steps may have up to 50 meV left. The size correction (after Kumagai and Oba) uses a static permittivity of 11.2. Of two sites it is on the one that is lowest at a charge of +2, by 0.01 eV in PBEsol. Its other charges were started only there, and on another site its levels may differ.", "VASP then ran HSE06 on five of the defect's structures and on the perfect cell, with the atoms held. Those are the states that were stable in r²SCAN or might become so, and the hybrid hasn't tested any other charge. The valence-band top is the perfect cell's highest level, moved by r²SCAN's step from its k-point to the true top, and the gap of 2.1 eV is HSE06's by our DFT code.", "As the Fermi level rises through the gap, the defect's charge goes from +2 to +1, then 0, then −1. (+2/+1) lies 0.72 eV above the valence-band top and 1.36 eV below the conduction-band bottom. (+1/0) lies 1.11 eV above the valence-band top and 0.96 eV below the conduction-band bottom. (0/−1) lies 2.03 eV above the valence-band top and 0.04 eV below the conduction-band bottom.", "Counting from the valence-band top, the study from r²SCAN's energies, in the same gap, has (+2/+1) at 0.61 eV; (+1/0) at 1.05 eV; (0/−1) at 2.01 eV.", "At a charge of +2, it has 4 As at 2.49 Å, where Al had 4 As at 2.46 Å. At a charge of +1, with one unpaired electron and 81% of the atoms' spin on five As, it has 4 As at 2.55 Å, where Al had 4 As at 2.46 Å. At a charge of 0, it has 4 As at 2.57 to 2.61 Å, where Al had 4 As at 2.46 Å. At a charge of −1, with one unpaired electron and 43% of the atoms' spin on one As, it has 3 As at 2.54 Å, where Al had 4 As at 2.46 Å (of which 1 As is now 3.24 Å away), and lies 1.0 Å off the site.", "The level (0/−1) lies so near the conduction-band bottom that the charge −1 may not be stable."]}, "run_times": {"this_property": ["Our DFT code, r²SCAN single point (12 atoms, 36 k-points): 12 s on 4 vCPUs (AMD EPYC).", "Our DFT code, HSE06 single point with band energies (12 atoms, 36 k-points, bands at 1 k-point): 69 s on 16 vCPUs (AMD EPYC).", "Our DFT code, r²SCAN single point with band energies (12 atoms, 80 k-points, bands at 4 k-points): 15 s on 4 vCPUs (AMD EPYC).", "Our DFT code, r²SCAN DFPT Γ-point phonons, permittivity and Born charges with their ground state (12 atoms, 4×4×4 k-mesh, 6×6×6 k-mesh for the density and further k-points of its own for the field's response): 83 s on 16 vCPUs (AMD EPYC).", "pydefect, finite-size charge corrections, 35 runs: 2 to 3 s each on 4 vCPUs, summing to 75 s.", "Its runs, timed or not, include those on the perfect crystal, and the semilocal search for the defect's structures."]}}